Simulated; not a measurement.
{"formula": "Ba2YInSe5", "space_group": "Cmc2_1", "property": "relaxed structure and ground state", "method": {"name": "RPBE", "program": "dft", "in_general": "The crystal is relaxed with density functional theory in a plane-wave PAW code, using RPBE, a GGA functional, with spin. DFT starts from a learned potential's guess (PET-MAD or PET-OMat) where that lies near the starting structure, and from the starting structure too where the guess goes far. A few collinear magnetic orders are tried wherever a moment survives, and the relaxation keeps the starting symmetry unless such an order lowers it. All this is at 0 K, for perfectly ordered crystals, without zero-point energy, spin–orbit coupling, a Hubbard U or long-range dispersion forces."}, "structure": {"cell": {"a": 4.35, "b": 19.559, "c": 13.708}, "sites": [["Ba", "4a", 0, 0.1194, 0], ["Ba", "4a", 0, 0.1302, 0.3638], ["Y", "4a", 0, 0.2107, 0.6583], ["In", "4a", 0, 0.442, 0.244], ["Se", "4a", 0, 0.0534, 0.6315], ["Se", "4a", 0, 0.291, 0.0198], ["Se", "4a", 0, 0.3106, 0.3059], ["Se", "4a", 0, 0.3528, 0.6778], ["Se", "4a", 0, 0.4978, 0.9103]], "relaxed_in": "RPBE", "starting_structure": "a measured one from the Crystallography Open Database", "before_relaxation": {"space_group": "Cmc2_1", "cell": {"a": 4.252, "b": 18.74, "c": 13.271}, "sites": [["Ba", "4a", 0, 0.1171, 0], ["Ba", "4a", 0, 0.1325, 0.3682], ["Y", "4a", 0, 0.211, 0.6635], ["In", "4a", 0, 0.4481, 0.2447], ["Se", "4a", 0, 0.0502, 0.6319], ["Se", "4a", 0, 0.291, 0.0235], ["Se", "4a", 0, 0.313, 0.3119], ["Se", "4a", 0, 0.357, 0.6816], ["Se", "4a", 0, 0.4951, 0.9156]]}}, "values": {"volume_Å3_per_atom": 32.4, "density_g_per_cm3": 4.97, "formation_energy_eV_per_atom": -1.597, "band_gap_eV": 1.32, "least_direct_gap_eV": 1.32, "magnetic_order": "none"}, "measured": ["Measured at 153 K: a = 4.252 Å, b = 18.740 Å and c = 13.271 Å (Yin et al., Inorganic Chemistry, 2012; COD 4329518). The relaxed volume is 10.3% larger. In the measured cell, the relaxed fractional coordinates put every atom within 0.12 Å of its measured place."], "notes_on_the_results": {"notes": ["Relaxed Ba₂YInSe₅: space group Cmc2_1, 18 atoms in the primitive cell, 32.40 Å³ per atom, 4.97 g/cm³", "Neighbours: Ba1 has 8 Se at 3.31 to 3.83 Å. Ba2 has 8 Se at 3.37 to 3.97 Å. Y has 6 Se at 2.79 to 3.10 Å [YSe₆ octahedron, uneven bonds, angles 84 to 98°]. In has 4 Se (1 at 2.57, 2 at 2.67 and 1 at 2.71 Å) [InSe₄, with angles of 99, 102, 109 and 120°]. Se1 has 2 In at 2.67 Å (109° apart), 1 Y at 3.10 Å and 2 Ba at 3.83 and 3.97 Å. Se2 has 2 Y at 2.89 Å (98° apart) and 3 Ba (1 at 3.37 and 2 at 3.42 Å). Se3 has 1 In at 2.71 Å, 2 Y at 3.00 Å and 3 Ba (1 at 3.62 and 2 at 3.70 Å). Se4 has 1 Y at 2.79 Å and 4 Ba (2 at 3.31 and 2 at 3.37 Å). Se5 has 1 In at 2.57 Å and 4 Ba (2 at 3.38 and 2 at 3.45 Å). The shortest Y–In distance is 3.88 Å.", "Formation energy: −1.597 eV per atom, from bcc Ba (space group Im-3m), hcp Y (space group P6_3/mmc), tetragonal In (space group I4/mmm) and trigonal Se (space group P3_121).", "Magnetism: no moments survive from a start with parallel spins.", "Band gap (RPBE): 1.32 eV, direct, at Γ."]}, "run_times": {"this_calculation": ["RPBE single point, 2 runs (18 atoms): 44 s (80 k-points) and 51 s (20 k-points, spin-polarised) on 4 vCPUs (AMD EPYC).", "RPBE relaxation (18 atoms, 20 k-points, 8 steps): 51 s on 4 vCPUs (AMD EPYC).", "RPBE single point with band energies (18 atoms, 20 k-points, bands at 54 k-points): 27 s on 16 vCPUs (AMD EPYC).", "RPBE single point with band energies (18 atoms, 20 k-points, bands at 5 k-points): 20 s on 4 vCPUs (AMD EPYC).", "Together these used 18 vCPU-minutes."]}}